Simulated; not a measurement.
{"formula": "Sr2CuReO6", "space_group": "C2/m", "property": "effective masses", "method": {"name": "r²SCAN without spin–orbit coupling or phonons, as the bare bands' conductivity masses, averaged over each edge's carriers at 300 K", "program": "The DFT code and BoltzTraP2 26.3.1"}, "notes": ["A carrier's mass is the harmonic mean over directions.", "The distance to the next band is the least at one k-point, among the states within 0.1 eV of the edge.", "Spin–orbit coupling on its heavy atoms can change the masses markedly.", "Coordinates of k are in the reciprocal axes of the conventional cell.", "The remaining notes are on the crystal's structure and ground state.", "r²SCAN binds monovalent Cu in oxides too weakly against divalent Cu and the metal, by about 0.1 eV for each Cu atom in our test against measurement. So it makes Cu₂O unstable against CuO and Cu, though the real one is stable.", "The ground state's two gaps alone don't show whether spin–orbit coupling has inverted the bands.", "r²SCAN puts Cu's and Ag's filled d levels too high, so such a compound's gap is typically 0.8 to 1.5 eV too narrow, and can close.", "With spin–orbit coupling a gap in r²SCAN is usually too narrow, unless the bands are inverted, so it needn't be nearer the real one than the gap without."], "caution": "Some of these results are doubtful; see the notes after them.", "values": {"electron_mass_mₑ": 1.5, "electron_masses_by_direction_mₑ": {"along b": 1.1, "at 8° from the normal to the bc plane": 1.5, "at 8° from c": 2.5}, "electron_density_of_states_mass_mₑ": 2.0, "effective_density_of_conduction_states_at_300_K_per_cm3": 7.3e+19, "conduction_bottom_at": "zone-boundary point k = (0, 0, 0.5)", "distance_to_the_next_conduction_band_eV": 0.01, "hole_mass_mₑ": 1.1, "hole_masses_by_direction_mₑ": {"at 2° from the normal to the bc plane": 0.64, "at 2° from c": 1.7, "along b": 1.8}, "hole_density_of_states_mass_mₑ": 5.4, "effective_density_of_valence_states_at_300_K_per_cm3": 3.1e+20, "valence_top_at": "zone-boundary point k = (0, 0, 0.5)", "distance_to_the_next_valence_band_eV": 0.0}, "structure": {"cell": {"a": 9.672, "b": 5.586, "c": 5.719, "beta": 125.59}, "sites": [["Sr", "4i", 0.2509, 0, 0.7465], ["Cu", "2a", 0, 0, 0], ["Re", "2d", 0, 0.5, 0.5], ["O", "4i", 0.2659, 0, 0.1926], ["O", "8j", 0.0402, 0.2625, 0.3112]], "relaxed_in": "r²SCAN", "starting_structure": "a calculated one from the Alexandria database"}, "ground_state": {"method": "r²SCAN", "program": "dft", "energy_above_hull_meV_per_atom": 50, "magnetic_order": "none"}, "notes_on_the_results": {"notes": ["The gap of these bands, 0.29 eV, is well under HSE06's with spin–orbit coupling, 0.96, so their edges may be other states than the real ones, or have other shapes."], "on_the_method": {"known_error": "These bands' gap is far from HSE06's, which our tests don't cover, and a light band's mass can then be off by a factor of two or more."}}, "run_times": {"this_property": ["r²SCAN single point with band energies, 5 runs (10 atoms, 192 k-points): from 12 s (bands at 320 k-points) to 32 s (bands at 121 k-points) on 16 vCPUs (Intel Xeon), summing to 97 s.", "BoltzTraP2, band interpolation and Boltzmann transport (10 atoms, 5 bands, 642 irreducible k-points): 10 s on 4 vCPUs (Intel Xeon).", "Together these used 27 vCPU-minutes."]}}